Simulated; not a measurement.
{"series": "XPS lines: Cl on the dangling bonds in a stack of SiO₂ on strained Si₀.₇₅Ge₀.₂₅(110)", "what_changes": "the site. The atom with the hole differs too, as each member says", "about": "These values are gathered from the members' own records, and the series may have further members that aren't given here. A pair of members is compared in the methods that have both. The methods disagree on it if two put it in opposite orders, each by more than any stated margin, and it's otherwise too close to tell if one is within that margin. Signs are counted likewise. A percentage is null where the mean size is within the margin. Agreement between methods doesn't show that they're right.", "quantities": [{"quantity": "the added atom's Cl 2p₃/₂ binding energy from the valence edge of Si₀.₇₅Ge₀.₂₅, in eV, with the defect in charge 0", "methods_and_checks": ["XPS binding energies by ΔSCF in VASP 6.6.1, with plane waves to 420 eV and PAW potentials, in the screened hybrid HSE06, the meta-GGA r²SCAN and the GGA PBEsol, each self-consistent. A binding energy is the total energy with one core electron taken from one atom, less the ground state's, with the atoms held. The valence electrons relax about the hole. The hole is spherical and has no spin, and the other core electrons are frozen, so there are no multiplets, spin–orbit splittings, satellites or widths. The structures were relaxed beforehand in our DFT code's HSE06. The runs have the one k-point (¼, ¼, ¼). The electron leaves the cell, and the hole's periodic images are removed by this study's own solution of Komsa and Pasquarello's model, with the layers' calculated optical permittivities. That leaves a lone hole at its nearest interface, with the thick layer on each side going on for ever, and with any layer of under 8.5 Å between them as it is. No layer has free carriers. The defect has the lowest form that a search found near its site, from starts that were built by rule or proposed by learned potentials. It's named as it was built, and its bonds show what it became. Only a few of the added and near atoms have a hole. Most near ones were picked for a bond to an added atom or for the largest change of their potential in our DFT code, so they aren't typical. Each charge has the spin that a search for lower electronic states found in our DFT code, and keeps it with the hole. Of the charges that stayed at the defect, those given are up to three that HSE06 has lowest as the Fermi level crosses the gap of Si₀.₇₅Ge₀.₂₅, with the one at its top, and the neutral one of a bare O vacancy. None under −4 was tried, and those over +4 only for some impurities and added protons. The defect's own images are removed by that model too, with static permittivities, and its cell is lined up with the clean stack at the far atoms. Each binding energy is calculated as a difference from the same line in a gas, and put on an absolute scale by the measured Cl 2p₃/₂ at 207.22 eV in HCl (as given in Jolly, Lawrence Berkeley Laboratory report LBL-2565, 1974, on an old scale that is probably about 0.2 eV low). A shift uses no measured value. The valence edge of Si₀.₇₅Ge₀.₂₅ is its bulk's, at the layer's middle in the clean stack, in each functional's own bands, and a crystal's includes spin–orbit coupling. Its distance from this cell's last filled level is our DFT code's, with r²SCAN's for PBEsol. A measurement from the Fermi level is higher by that level's height over the edge. Against measurements, this study's HSE06 values (r²SCAN's at metals) were off on average by 0.32 eV (28.4%) in 55 shifts of atoms at interfaces or defects (with the right sign in 50 of the 51 of 0.3 eV or more), 0.33 eV (12.1%) in 16 shifts between layers (with the right sign in 16 of the 16 of 0.3 eV or more) and 0.42 eV (42% of a typical shift of 1 eV) in 38 lines counted from another element's or from a metal's Fermi level. Our marks are 25% with nine right signs in ten for each of the first two groups, and 0.5 eV for the third. By those, the first misses. Without GeO₂'s values, whose miss led us to change Ge's PAW file, the first group was 0.29 eV (26.6%) off, and the first misses. 49 more measured values have no calculated one. A measured peak's assignment to a bonding is itself often inferred, and some were measured on another shell, as Ga's and Ge's 3d. As a test of the frozen core, HSE06's shifts between gas molecules were set against all-electron ΔSCF in PySCF: Cl 2p was, on average over 2 shifts, 0.04 eV (4%) too large. Each value is one atom's, in one small model, and atoms of one bonding differ by a few tenths of an eV in a glass. The core is frozen but for the hole."], "members": [{"member": "a dangling bond on Si, backed by three O, with Cl (built at H127), 4.6 Å into the amorphous SiO₂ from interface 2: Cl232, added, with bonds to one Si", "HSE06": 199.42, "r²SCAN": 199.71, "PBEsol": 199.82}, {"member": "a dangling bond on Si, backed by two O and one Si, with Cl (built at H123), 1.8 Å into the amorphous SiO₂ from interface 1: Cl232, added, with bonds to one Si", "HSE06": 199.0, "r²SCAN": 199.28, "PBEsol": 199.39}], "agreement": {"margin": 0.1, "all methods": {"on_each_member's_sign": {"agree": 2, "disagree": 0}, "on_each_pair's_order": {"agree": 1, "disagree": 0}}, "r²SCAN against HSE06": {"on_each_member's_sign": {"agree": 2, "disagree": 0}, "on_each_pair's_order": {"agree": 1, "disagree": 0}, "mean_difference": 0.285, "mean_absolute_difference_as_percent_of_the_mean_size": 0.1, "mean_absolute_difference_in_changes_between_members_as_percent_of_their_mean_size": 2.4}, "PBEsol against HSE06": {"on_each_member's_sign": {"agree": 2, "disagree": 0}, "on_each_pair's_order": {"agree": 1, "disagree": 0}, "mean_difference": 0.395, "mean_absolute_difference_as_percent_of_the_mean_size": 0.2, "mean_absolute_difference_in_changes_between_members_as_percent_of_their_mean_size": 2.4}}}, {"quantity": "the change that the defect makes in an atom's O 1s binding energy, in eV, with the defect in charge 0", "methods_and_checks": ["XPS binding energies by ΔSCF in VASP 6.6.1, with plane waves to 420 eV and PAW potentials, in the screened hybrid HSE06, the meta-GGA r²SCAN and the GGA PBEsol, each self-consistent. A binding energy is the total energy with one core electron taken from one atom, less the ground state's, with the atoms held. The valence electrons relax about the hole. The hole is spherical and has no spin, and the other core electrons are frozen, so there are no multiplets, spin–orbit splittings, satellites or widths. The structures were relaxed beforehand in our DFT code's HSE06. The runs have the one k-point (¼, ¼, ¼). The electron leaves the cell, and the hole's periodic images are removed by this study's own solution of Komsa and Pasquarello's model, with the layers' calculated optical permittivities. That leaves a lone hole at its nearest interface, with the thick layer on each side going on for ever, and with any layer of under 8.5 Å between them as it is. No layer has free carriers. The defect has the lowest form that a search found near its site, from starts that were built by rule or proposed by learned potentials. It's named as it was built, and its bonds show what it became. Only a few of the added and near atoms have a hole. Most near ones were picked for a bond to an added atom or for the largest change of their potential in our DFT code, so they aren't typical. Each charge has the spin that a search for lower electronic states found in our DFT code, and keeps it with the hole. Of the charges that stayed at the defect, those given are up to three that HSE06 has lowest as the Fermi level crosses the gap of Si₀.₇₅Ge₀.₂₅, with the one at its top, and the neutral one of a bare O vacancy. None under −4 was tried, and those over +4 only for some impurities and added protons. The defect's own images are removed by that model too, with static permittivities, and its cell is lined up with the clean stack at the far atoms. Each binding energy is calculated as a difference from the same line in a gas, and put on an absolute scale by the measured O 1s at 539.9 eV in H₂O (as given in Huang, J. Chem. Theory Comput., 20, 7990, 2024). A shift uses no measured value. The valence edge of Si₀.₇₅Ge₀.₂₅ is its bulk's, at the layer's middle in the clean stack, in each functional's own bands, and a crystal's includes spin–orbit coupling. Its distance from this cell's last filled level is our DFT code's, with r²SCAN's for PBEsol. A measurement from the Fermi level is higher by that level's height over the edge. Against measurements, this study's HSE06 values (r²SCAN's at metals) were off on average by 0.32 eV (28.4%) in 55 shifts of atoms at interfaces or defects (with the right sign in 50 of the 51 of 0.3 eV or more), 0.33 eV (12.1%) in 16 shifts between layers (with the right sign in 16 of the 16 of 0.3 eV or more) and 0.42 eV (42% of a typical shift of 1 eV) in 38 lines counted from another element's or from a metal's Fermi level. Our marks are 25% with nine right signs in ten for each of the first two groups, and 0.5 eV for the third. By those, the first misses. Without GeO₂'s values, whose miss led us to change Ge's PAW file, the first group was 0.29 eV (26.6%) off, and the first misses. 49 more measured values have no calculated one. A measured peak's assignment to a bonding is itself often inferred, and some were measured on another shell, as Ga's and Ge's 3d. Of the shifts in the first two groups, O's 12 were 0.50 eV (32.1%) off. As a test of the frozen core, HSE06's shifts between gas molecules were set against all-electron ΔSCF in PySCF: O 1s was, on average over 15 shifts, 0.02 eV (1%) off. Each value is one atom's, in one small model, and atoms of one bonding differ by a few tenths of an eV in a glass. The core is frozen but for the hole."], "members": [{"member": "a dangling bond on Si, backed by three O, with Cl (built at H127), 4.6 Å into the amorphous SiO₂ from interface 2: O204, 2.2 Å from the defect's centre, with bonds to two Si", "HSE06": 0.2, "r²SCAN": 0.19, "PBEsol": 0.18}, {"member": "a dangling bond on Si, backed by two O and one Si, with Cl (built at H123), 1.8 Å into the amorphous SiO₂ from interface 1: O189, 2.2 Å from the defect's centre, with bonds to two Si", "HSE06": 0.2, "r²SCAN": 0.19, "PBEsol": 0.17}], "agreement": {"margin": 0.1, "all methods": {"on_each_member's_sign": {"agree": 2, "disagree": 0}, "on_each_pair's_order": {"agree": 0, "disagree": 0, "too_close_to_tell": 1}}, "r²SCAN against HSE06": {"on_each_member's_sign": {"agree": 2, "disagree": 0}, "on_each_pair's_order": {"agree": 0, "disagree": 0, "too_close_to_tell": 1}, "mean_difference": -0.01, "mean_absolute_difference_as_percent_of_the_mean_size": 5.0, "mean_absolute_difference_in_changes_between_members_as_percent_of_their_mean_size": null}, "PBEsol against HSE06": {"on_each_member's_sign": {"agree": 2, "disagree": 0}, "on_each_pair's_order": {"agree": 0, "disagree": 0, "too_close_to_tell": 1}, "mean_difference": -0.025, "mean_absolute_difference_as_percent_of_the_mean_size": 12.5, "mean_absolute_difference_in_changes_between_members_as_percent_of_their_mean_size": null}}}, {"quantity": "the change that the defect makes in an atom's Si 2p binding energy, in eV, with the defect in charge 0", "methods_and_checks": ["XPS binding energies by ΔSCF in VASP 6.6.1, with plane waves to 420 eV and PAW potentials, in the screened hybrid HSE06, the meta-GGA r²SCAN and the GGA PBEsol, each self-consistent. A binding energy is the total energy with one core electron taken from one atom, less the ground state's, with the atoms held. The valence electrons relax about the hole. The hole is spherical and has no spin, and the other core electrons are frozen, so there are no multiplets, spin–orbit splittings, satellites or widths. The structures were relaxed beforehand in our DFT code's HSE06. The runs have the one k-point (¼, ¼, ¼). The electron leaves the cell, and the hole's periodic images are removed by this study's own solution of Komsa and Pasquarello's model, with the layers' calculated optical permittivities. That leaves a lone hole at its nearest interface, with the thick layer on each side going on for ever, and with any layer of under 8.5 Å between them as it is. No layer has free carriers. The defect has the lowest form that a search found near its site, from starts that were built by rule or proposed by learned potentials. It's named as it was built, and its bonds show what it became. Only a few of the added and near atoms have a hole. Most near ones were picked for a bond to an added atom or for the largest change of their potential in our DFT code, so they aren't typical. Each charge has the spin that a search for lower electronic states found in our DFT code, and keeps it with the hole. Of the charges that stayed at the defect, those given are up to three that HSE06 has lowest as the Fermi level crosses the gap of Si₀.₇₅Ge₀.₂₅, with the one at its top, and the neutral one of a bare O vacancy. None under −4 was tried, and those over +4 only for some impurities and added protons. The defect's own images are removed by that model too, with static permittivities, and its cell is lined up with the clean stack at the far atoms. Each binding energy is calculated as a difference from the same line in a gas, and put on an absolute scale by the measured Si 2p at 107.3 eV in SiH₄ (as given in Ozaki, arXiv:1607.05544, 2016). A shift uses no measured value. The valence edge of Si₀.₇₅Ge₀.₂₅ is its bulk's, at the layer's middle in the clean stack, in each functional's own bands, and a crystal's includes spin–orbit coupling. Its distance from this cell's last filled level is our DFT code's, with r²SCAN's for PBEsol. A measurement from the Fermi level is higher by that level's height over the edge. Against measurements, this study's HSE06 values (r²SCAN's at metals) were off on average by 0.32 eV (28.4%) in 55 shifts of atoms at interfaces or defects (with the right sign in 50 of the 51 of 0.3 eV or more), 0.33 eV (12.1%) in 16 shifts between layers (with the right sign in 16 of the 16 of 0.3 eV or more) and 0.42 eV (42% of a typical shift of 1 eV) in 38 lines counted from another element's or from a metal's Fermi level. Our marks are 25% with nine right signs in ten for each of the first two groups, and 0.5 eV for the third. By those, the first misses. Without GeO₂'s values, whose miss led us to change Ge's PAW file, the first group was 0.29 eV (26.6%) off, and the first misses. 49 more measured values have no calculated one. A measured peak's assignment to a bonding is itself often inferred, and some were measured on another shell, as Ga's and Ge's 3d. Of the shifts in the first two groups, Si's 36 were 0.20 eV (10.8%) off. As a test of the frozen core, HSE06's shifts between gas molecules were set against all-electron ΔSCF in PySCF: Si 2p was, on average over 5 shifts, 0.26 eV (12%) too large. Each value is one atom's, in one small model, and atoms of one bonding differ by a few tenths of an eV in a glass. The core is frozen but for the hole."], "members": [{"member": "a dangling bond on Si, backed by three O, with Cl (built at H127), 4.6 Å into the amorphous SiO₂ from interface 2: Si126, bonded to the added Cl, with bonds to three O and one Cl", "HSE06": 0.55, "r²SCAN": 0.54, "PBEsol": 0.49}, {"member": "a dangling bond on Si, backed by two O and one Si, with Cl (built at H123), 1.8 Å into the amorphous SiO₂ from interface 1: Si122, bonded to the added Cl, with bonds to two O, one Cl and one Si", "HSE06": 0.64, "r²SCAN": 0.62, "PBEsol": 0.57}], "agreement": {"margin": 0.1, "all methods": {"on_each_member's_sign": {"agree": 2, "disagree": 0}, "on_each_pair's_order": {"agree": 0, "disagree": 0, "too_close_to_tell": 1}}, "r²SCAN against HSE06": {"on_each_member's_sign": {"agree": 2, "disagree": 0}, "on_each_pair's_order": {"agree": 0, "disagree": 0, "too_close_to_tell": 1}, "mean_difference": -0.015, "mean_absolute_difference_as_percent_of_the_mean_size": 2.5, "mean_absolute_difference_in_changes_between_members_as_percent_of_their_mean_size": null}, "PBEsol against HSE06": {"on_each_member's_sign": {"agree": 2, "disagree": 0}, "on_each_pair's_order": {"agree": 0, "disagree": 0, "too_close_to_tell": 1}, "mean_difference": -0.065, "mean_absolute_difference_as_percent_of_the_mean_size": 10.9, "mean_absolute_difference_in_changes_between_members_as_percent_of_their_mean_size": null}}}]}